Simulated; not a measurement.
{"formula": "CaBiO3", "space_group": "R3", "property": "surface energy and band edges", "of": {"face": "(1 0 -1 1)", "terminations": ["half a plane of O, with Bi at 0.48 Å beneath it as cut", "half a plane of O, with Bi at 0.55 Å beneath it as cut"]}, "method": {"name": "r²SCAN on a slab", "program": "dft"}, "notes": ["The cut leaves half of one plane on each side, and a face that ends in a whole plane can have very different values.", "The cut breaks 16.3 Bi–O (2.08 to 2.48 Å) and 3.3 Ca–O (2.30 to 2.35 Å) bonds per nm², for the two new faces together.", "The slab's two sides differ, so its energy and stress are their means, and any pair of numbers is in the order of the terminations.", "The slab is bare and stoichiometric. A learned potential (PET-OMat) chose its cut.", "The values leave out spin–orbit coupling.", "The remaining notes are on the crystal's structure and ground state.", "The gap in r²SCAN is typically 20 to 30% too narrow, by our tests."], "caution": "Some of these results are doubtful; see the notes after them.", "structure": {"cell": {"a": 5.881, "c": 14.836}, "sites": [["Ca", "3a", 0, 0, 0], ["Ca", "3a", 0, 0, 0.2218], ["Bi", "3a", 0, 0, 0.5028], ["Bi", "3a", 0, 0, 0.7159], ["O", "9b", 0.0677, 0.3403, 0.7813], ["O", "9b", 0.0711, 0.6801, 0.2821]], "relaxed_in": "r²SCAN", "starting_structure": "a calculated one from the Open Quantum Materials Database", "slab": {"atoms": 100, "thickness_A": 24.1, "surface_cell": {"a": 5.88, "b": 10.46, "gamma": 90.0}}}, "values": {"mean_surface_energy_J_per_m2": null, "ionisation_energy_eV": null, "electron_affinity_eV": null}, "ground_state": {"method": "r²SCAN", "program": "dft", "energy_above_hull_meV_per_atom": 0, "magnetic_order": "none"}, "notes_on_the_results": {"notes": ["As cut, the slab has an electric field inside, from a polar cut or from charge that passes between its sides, and it wasn't relaxed. Another termination of this face needn't have one. Such a field tilts a slab's levels, and makes its energy depend on its thickness. So its figures are unreliable, and none is given as a value."], "on_the_method": {"known_error": "None applies, since it gives no value."}}, "run_times": {"this_property": ["The learned potential PET-OMat, first guess at the structure, which DFT may not use (10 atoms): 7 s on 4 vCPUs (AMD EPYC).", "The learned potential PET-OMat, screening and relaxations of candidate slabs, 5 runs (at most 128 atoms): from 78 s (1 face) to 8.1 min (15 faces) on 16 vCPUs (AMD EPYC), summing to 16 min.", "r²SCAN single point, 27 runs: from 12 s (20 atoms, 72 k-points) to 9.2 min (100 atoms, 60 k-points, cell with vacuum) on 16 vCPUs (AMD EPYC), summing to 56 min.", "r²SCAN single point, 8 runs: from 12 s (10 atoms, 96 k-points) to 33 s (20 atoms, 40 k-points) on 4 vCPUs, summing to 2.9 min.", "r²SCAN relaxation in a fixed cell, 3 runs (cell with vacuum): from 14 s (30 atoms, 9 k-points, 7 steps) to 74 s (50 atoms, 49 k-points, 9 steps) on 16 vCPUs (AMD EPYC), summing to 1.9 min.", "HSE06 single point with band energies (10 atoms, 4×4×4 k-mesh, bands at 3 k-points): 22 s on 16 vCPUs (AMD EPYC).", "r²SCAN single point with band energies (10 atoms, 4×4×4 k-mesh, bands at 1 k-point): 6 s on 4 vCPUs (AMD EPYC).", "HSE06 single point (30 atoms, 16 k-points, cell with vacuum): 64 s on 16 vCPUs (AMD EPYC).", "Together these used 20 vCPU-hours.", "These runs were for 9 cuts of its faces together."]}}